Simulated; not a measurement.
{"series": "recombinative desorption, as the site changes (reaction: Cl* + H* → HCl(g); crystal: Si₀.₇₅Ge₀.₂₅; face: (001)-2×1; cover of the other sites: none)", "what_changes": "the site", "about": "These values are gathered from the members' own records, and the series may have further members that aren't given here. A pair of members is compared in the methods that have both. The methods disagree on it if two put it in opposite orders, each by more than any stated margin, and it's otherwise too close to tell if one is within that margin. Signs are counted likewise. A percentage is null where the mean size is within the margin. Agreement between methods doesn't show that they're right.", "quantities": [{"quantity": "the largest rise on the whole way from the reactants to the products, any desorption included, in eV", "methods_and_checks": ["Plane-wave PAW DFT on slabs in the DFT code, with no zero-point terms. A learned potential proposed the structures, r²SCAN+rVV10 converged them, and any other method is a single point on those. This sort of step missed our check against measurements. Against 6 measured barriers to the desorption of H₂ from Si, Ge and diamond, and of HCl and HBr from Ge, with zero-point terms added and the lowest of our mechanisms for each, r²SCAN+rVV10 was off by 0.33 eV on average (15% of their mean size), and too high in 4. On the same structures the error was 0.34 eV (15%) in HSE06-D3(BJ), 0.43 eV (19%) in rev-vdW-DF2, 0.49 eV (21%) in RPBE. Of 8 differences over 0.3 eV between those cases, r²SCAN+rVV10 had the right sign in 8, and was off by 0.63 eV (39%) on average. Most of the references rest on desorption peaks with an assumed prefactor, and are uncertain by about 15%. The largest misses, on diamond, are each for one mechanism. RPBE has no dispersion term, so can put a state that dispersion binds, as it does a large adsorbed molecule, far too high. The methods' agreement is therefore also counted without it."], "members": [{"member": "at neighbouring atoms of two dimers in one row (Si–Cl and Si–H)", "note": "No saddle was found.", "r²SCAN+rVV10": 2.68, "HSE06-D3(BJ)": 2.56, "rev-vdW-DF2": 2.43, "RPBE": 2.09}, {"member": "at the two atoms of one dimer (Si–Cl and Si–H)", "note": "Its own record lists a doubt.", "r²SCAN+rVV10": 2.88, "HSE06-D3(BJ)": 2.8, "rev-vdW-DF2": 2.6, "RPBE": 2.3}], "agreement": {"margin": 0.03, "all methods but RPBE": {"on_each_member's_sign": {"agree": 2, "disagree": 0}, "on_each_pair's_order": {"agree": 1, "disagree": 0}}, "all methods": {"on_each_member's_sign": {"agree": 2, "disagree": 0}, "on_each_pair's_order": {"agree": 1, "disagree": 0}}, "HSE06-D3(BJ) against r²SCAN+rVV10": {"on_each_member's_sign": {"agree": 2, "disagree": 0}, "on_each_pair's_order": {"agree": 1, "disagree": 0}, "mean_difference": -0.1, "mean_absolute_difference_as_percent_of_the_mean_size": 3.6, "mean_absolute_difference_in_changes_between_members_as_percent_of_their_mean_size": 20.0}, "rev-vdW-DF2 against r²SCAN+rVV10": {"on_each_member's_sign": {"agree": 2, "disagree": 0}, "on_each_pair's_order": {"agree": 1, "disagree": 0}, "mean_difference": -0.265, "mean_absolute_difference_as_percent_of_the_mean_size": 9.5, "mean_absolute_difference_in_changes_between_members_as_percent_of_their_mean_size": 15.0}, "RPBE against r²SCAN+rVV10": {"on_each_member's_sign": {"agree": 2, "disagree": 0}, "on_each_pair's_order": {"agree": 1, "disagree": 0}, "mean_difference": -0.585, "mean_absolute_difference_as_percent_of_the_mean_size": 21.0, "mean_absolute_difference_in_changes_between_members_as_percent_of_their_mean_size": 5.0}}}, {"quantity": "the reaction energy, in eV", "methods_and_checks": ["Plane-wave PAW DFT on slabs in the DFT code, with no zero-point terms. A learned potential proposed the structures, r²SCAN+rVV10 converged them, and any other method is a single point on those. This sort of step missed our check against measurements. Against 6 measured barriers to the desorption of H₂ from Si, Ge and diamond, and of HCl and HBr from Ge, with zero-point terms added and the lowest of our mechanisms for each, r²SCAN+rVV10 was off by 0.33 eV on average (15% of their mean size), and too high in 4. On the same structures the error was 0.34 eV (15%) in HSE06-D3(BJ), 0.43 eV (19%) in rev-vdW-DF2, 0.49 eV (21%) in RPBE. Of 8 differences over 0.3 eV between those cases, r²SCAN+rVV10 had the right sign in 8, and was off by 0.63 eV (39%) on average. Most of the references rest on desorption peaks with an assumed prefactor, and are uncertain by about 15%. The largest misses, on diamond, are each for one mechanism. RPBE has no dispersion term, so can put a state that dispersion binds, as it does a large adsorbed molecule, far too high. The methods' agreement is therefore also counted without it."], "members": [{"member": "at neighbouring atoms of two dimers in one row (Si–Cl and Si–H)", "r²SCAN+rVV10": 2.68, "HSE06-D3(BJ)": 2.56, "rev-vdW-DF2": 2.43, "RPBE": 2.09}, {"member": "at the two atoms of one dimer (Si–Cl and Si–H)", "note": "Its own record lists a doubt.", "r²SCAN+rVV10": 2.88, "HSE06-D3(BJ)": 2.8, "rev-vdW-DF2": 2.6, "RPBE": 2.27}], "agreement": {"margin": 0.03, "all methods but RPBE": {"on_each_member's_sign": {"agree": 2, "disagree": 0}, "on_each_pair's_order": {"agree": 1, "disagree": 0}}, "all methods": {"on_each_member's_sign": {"agree": 2, "disagree": 0}, "on_each_pair's_order": {"agree": 1, "disagree": 0}}, "HSE06-D3(BJ) against r²SCAN+rVV10": {"on_each_member's_sign": {"agree": 2, "disagree": 0}, "on_each_pair's_order": {"agree": 1, "disagree": 0}, "mean_difference": -0.1, "mean_absolute_difference_as_percent_of_the_mean_size": 3.6, "mean_absolute_difference_in_changes_between_members_as_percent_of_their_mean_size": 20.0}, "rev-vdW-DF2 against r²SCAN+rVV10": {"on_each_member's_sign": {"agree": 2, "disagree": 0}, "on_each_pair's_order": {"agree": 1, "disagree": 0}, "mean_difference": -0.265, "mean_absolute_difference_as_percent_of_the_mean_size": 9.5, "mean_absolute_difference_in_changes_between_members_as_percent_of_their_mean_size": 15.0}, "RPBE against r²SCAN+rVV10": {"on_each_member's_sign": {"agree": 2, "disagree": 0}, "on_each_pair's_order": {"agree": 1, "disagree": 0}, "mean_difference": -0.6, "mean_absolute_difference_as_percent_of_the_mean_size": 21.6, "mean_absolute_difference_in_changes_between_members_as_percent_of_their_mean_size": 10.0}}}]}